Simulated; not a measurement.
{"formula": "Zr4CN", "space_group": "I4_1md", "property": "surface energy and work function", "of": {"face": "(1 1 0)", "termination": "2 Zr, with CN at 1.11 Å beneath it as cut"}, "method": {"name": "r²SCAN on a slab", "program": "dft", "known_error": "In our r²SCAN tests, work functions were 0.2 eV too low on average and up to 0.7 (37 faces of 16 crystals), and five elements' mean surface energies within 21% of measurement; compounds' are untested."}, "notes": ["The surface stress is rough: in our test on one face of a metal, it went from 0.8 to 1.9 N/m with the mesh and the thickness.", "The cut breaks 43.7 Zr–Zr (3.21 to 3.28 Å), 5.5 Zr–C (2.30 Å) and 5.5 Zr–N (2.29 Å) bonds per nm², for the two new faces together.", "The slab is bare and stoichiometric. A learned potential (PET-OMat) chose its cut and starting positions, from which r²SCAN relaxed it. A reconstruction may have been missed, and no other thickness was tried."], "values": {"surface_energy_J_per_m2": 2.45, "work_function_eV": 3.14, "tensile_surface_stress_averaged_over_directions_N_per_m": 4.5, "outer_atoms_move_out_from_slab_middle_A": {"Zr": -0.27}}, "structure": {"cell": {"a": 7.719, "c": 6.709}, "sites": [["Zr", "8b", 0, 0.2016, 0], ["Zr", "8b", 0, 0.2035, 0.4925], ["C", "4a", 0, 0, 0.7421], ["N", "4a", 0, 0, 0.2507]], "relaxed_in": "r²SCAN", "starting_structure": "a calculated one from the Alexandria database", "slab": {"atoms": 24, "thickness_A": 10.9, "surface_cell": {"a": 6.41, "b": 6.41, "gamma": 116.9}}}, "ground_state": {"method": "r²SCAN", "program": "dft", "energy_above_hull_meV_per_atom": 33, "magnetic_order": "none"}, "run_times": {"this_property": ["The learned potential PET-OMat, first guess at the structure, which DFT may not use (12 atoms): 14 s on 4 vCPUs (Intel Xeon).", "The learned potential PET-OMat, screening and relaxations of candidate slabs, 3 runs (at most 112 atoms): from 62 s (1 face) to 2.8 min (13 faces) on 16 vCPUs (AMD EPYC), summing to 5.3 min.", "r²SCAN relaxation in a fixed cell, 3 runs (cell with vacuum, 6 steps): from 86 s (60 atoms, 18 k-points) to 3.1 min (36 atoms, 36 k-points) on 16 vCPUs, summing to 7.3 min.", "r²SCAN relaxation in a fixed cell (24 atoms, 36 k-points, cell with vacuum, 6 steps): 3.4 min on 4 vCPUs (Intel Xeon Platinum 8375C).", "r²SCAN single point, 4 runs: from 39 s (36 atoms, 81 k-points, cell with vacuum) to 3.3 min (72 atoms, 45 k-points, cell with vacuum) on 16 vCPUs, summing to 7.8 min.", "r²SCAN single point, 4 runs: from 79 s (12 atoms, 1,053 k-points) to 4.6 min (12 atoms, 1,215 k-points) on 4 vCPUs, summing to 14 min.", "Together these used 6.6 vCPU-hours.", "These runs were for 4 cuts of its faces together."]}}